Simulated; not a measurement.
{"formula": "FeNbF6", "space_group": "P-1", "property": "dielectric response", "method": {"name": "r²SCAN+U (U = 2.5 eV on Fe) finite displacements for the vibrations and the Born charges, by forces and Berry phases, and HSE06 perturbation theory for the electronic permittivity, at 0 K, in its magnetic order", "program": "dft", "known_error": "In our tests of this method on magnetic insulators in which HSE06 gave a value, most of them with a U, the electronic permittivity was typically 5% from the measured one (12 crystals, whose mean errors reached 10%), and the static one typically 7% (15, many measured at room temperature, whose mean errors reached 21%), but no tested crystal had a moment on a 4d or 5d metal."}, "notes": ["Perturbation theory here doesn't take r²SCAN with spin, so the electronic permittivity is HSE06's, on the same structure.", "The indices and the reflectance, at normal incidence, hold well below the gap and above the vibrations, and the polarisability is by Clausius and Mossotti's relation. A single permittivity is a mean over directions, and the single index and the reflectance follow from the mean electronic permittivity. The principal indices are listed lowest first, and the birefringence is their spread.", "Tensors have x along a and y in the plane of a and b, and a Born tensor is that of the atom at its site's listed position, with a row for each direction of the field. An element's sites are numbered in the structure's order.", "The listed frequencies are harmonic, at Γ and transverse, with each degenerate set given once. Stability away from Γ wasn't calculated.", "The remaining notes are on the crystal's structure and ground state.", "A non-collinear magnetic order, of which none was calculated, may be lower.", "r²SCAN+U can choose the wrong magnetic order, or give one to a crystal that really has none.", "With a U, an order of the d orbitals can distort a crystal far more than it really does."], "caution": "Some of these results are doubtful; see the notes after them.", "structure": {"cell": {"a": 5.168, "b": 5.205, "c": 5.568, "alpha": 63.75, "beta": 65, "gamma": 62}, "sites": [["Fe", "1a", 0, 0, 0], ["Nb", "1h", 0.5, 0.5, 0.5], ["F", "2i", 0.1435, 0.3745, 0.7379], ["F", "2i", 0.2533, 0.8702, 0.2515], ["F", "2i", 0.3665, 0.7384, 0.7497]], "relaxed_in": "r²SCAN+U (U = 2.5 eV on Fe)", "starting_structure": "a calculated one from the Materials Project"}, "values": {"static_permittivity": 6.42, "electronic_permittivity": 2.39, "ionic_permittivity": 4.03, "refractive_index": 1.55, "principal_refractive_indices": [1.531, 1.538, 1.568], "birefringence": 0.037, "reflectance_below_the_gap": 0.046, "electronic_polarisability_Å3_per_formula_unit": 8.62, "static_permittivity_tensor": [[6.67, 0.38, -0.12], [0.38, 6.38, 0.31], [-0.12, 0.31, 6.2]], "electronic_permittivity_tensor": [[2.35, 0, -0.02], [0, 2.38, 0.03], [-0.02, 0.03, 2.44]], "born_charges_e": [{"site": "Fe", "mean": 2.54, "tensor": [[2.61, 0.23, 0.16], [-0.39, 2.31, -0.14], [0.24, 0.01, 2.71]]}, {"site": "Nb", "mean": 4.59, "tensor": [[4.47, -0.3, -0.22], [0.42, 4.6, 0.17], [-0.22, 0.22, 4.71]]}, {"site": "F1", "mean": -1.18, "tensor": [[-1.62, -0.32, 0.81], [-0.38, -0.74, 0.32], [0.77, 0.26, -1.19]]}, {"site": "F2", "mean": -1.2, "tensor": [[-1.26, 0.5, -0.67], [0.53, -1.03, 0.51], [-0.65, 0.49, -1.29]]}, {"site": "F3", "mean": -1.19, "tensor": [[-0.66, -0.15, -0.12], [-0.17, -1.68, -0.85], [-0.13, -0.86, -1.22]]}], "infrared_active_frequencies_cm-1": [123, 139, 165, 187, 193, 212, 277, 291, 346, 490, 504, 534], "permittivity_that_each_adds": [0.63, 0.53, 0.19, 0.4, 0.22, 0.39, 0.17, 0.13, 0.07, 0.47, 0.41, 0.42], "other_optical_frequencies_cm-1": [93, 101, 175, 212, 228, 252, 278, 471, 627], "highest_polar_longitudinal_frequency_cm-1": 670}, "ground_state": {"method": "r²SCAN+U", "program": "dft", "energy_above_hull_meV_per_atom": 2, "magnetic_order": "ferrimagnetic"}, "notes_on_the_results": {"notes": ["Of the 4.03 that the ions add to the mean permittivity, 0.63 comes from the vibration at 123 cm⁻¹ (kinetic energy 89% F), 0.53 from that at 139 cm⁻¹ (87% F) and 0.47 from that at 490 cm⁻¹ (81% F and 17% Nb). The polar vibrations' mean frequency, weighted by what each adds and taken over inverse squares, is 191 cm⁻¹.", "The lowest optical vibration's kinetic energy is 100% F, and the highest one's 100% F.", "Where the gap without exact exchange is narrow or closed, as it is here, HSE06's electronic permittivity can be far off.", "The structure's symmetry forbids piezoelectricity.", "For comparison, the crystal was relaxed again and calculated wholly in PBEsol, with a U of 3.5 eV on Fe and 3.5 eV on Nb. Its volume there is 7.6% larger. Its gap on the k-mesh is then 1.88 eV. That gives a mean electronic permittivity of 2.51 and a static one of 6.38, with the lowest vibration at 50 cm⁻¹. That relaxation, and any run in PBEsol with phonons or Berry phases, count in this record's times, but not in its values.", "The remaining notes are on the crystal's structure and ground state.", "The crystal's relaxation began in space group R-3 with 8 atoms in the primitive cell, and didn't keep that symmetry.", "The crystal has moments on Nb, which has no U, and in our tests on such compounds the gap in r²SCAN+U was typically a third of HSE06's."]}, "run_times": {"this_property": ["r²SCAN+U finite-difference Γ-point phonons with their ground state (8 atoms, 6×6×6 k-mesh, spin-polarised): 4.7 min on 16 vCPUs (AMD EPYC).", "r²SCAN+U single point with Berry-phase polarisation, 25 runs (8 atoms, 7×7×7 k-mesh, spin-polarised): 15 to 41 s each on 16 vCPUs (AMD EPYC), summing to 11 min.", "HSE06 single point (8 atoms, 80 k-points, spin-polarised): 4.6 min on 16 vCPUs (AMD EPYC).", "HSE06 DFPT permittivity and Born charges with their ground state (8 atoms, 80 k-points, further k-points of its own for the field's response, spin-polarised): 3.9 min on 32 vCPUs (AMD EPYC).", "PBEsol+U single point, 4 runs (8 atoms, spin-polarised): from 9 s (48 k-points, light settings) to 18 s (100 k-points) on 4 vCPUs (AMD EPYC), summing to 52 s.", "PBEsol+U single point (8 atoms, 7×7×7 k-mesh, spin-polarised): 19 s on 16 vCPUs (AMD EPYC).", "PBEsol+U search for the lowest filling of the orbitals, 2 runs (8 atoms, 3×3×3 k-mesh, spin-polarised, light settings): 8 to 45 s each on 4 vCPUs (AMD EPYC).", "PBEsol+U relaxation (8 atoms, 100 k-points, spin-polarised, 11 steps): 26 s on 16 vCPUs (AMD EPYC).", "PBEsol+U single point with band energies, 2 runs (8 atoms, 7×7×7 k-mesh, spin-polarised): 16 s (bands at 51 k-points) and 21 s (bands at 261 k-points) on 16 vCPUs (AMD EPYC).", "PBEsol+U DFPT Γ-point phonons, permittivity and Born charges with their ground state (8 atoms, 5×5×5 k-mesh, further k-points of its own for the field's response, spin-polarised): 1.7 min on 16 vCPUs (AMD EPYC).", "Together these used 8.4 vCPU-hours."]}}